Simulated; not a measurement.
{"film": "amorphous SiO₂ of low density", "gas": "N₂", "method": "Plane-wave PAW DFT in VASP 6.6.1, at Γ, in fixed periodic cells with one neutral molecule or atom of the gas. The learned potential PET-MAD-S 1.6, with D3, proposed the sites and paths, and chose the optimiser's steps. Any structure here was then relaxed on r²SCAN+rVV10's own forces, with a cutoff of 400 eV and VASP's standard PAW datasets for most non-metals. Those settings also gave the vibrations, and leave multiple bonds such as N₂'s about 1% too long. Energies are single points at those structures, with more accurate datasets and a cutoff of 600 eV, in r²SCAN+rVV10, rev-vdW-DF2, PBE0-D3(BJ) and r²SCAN. The last lacks long-range dispersion, and any of them may prefer another site or path than the first's. Spin is assumed to be absent. Energies have no zero-point or thermal term, unless they say so.", "cells": "The film is modelled by 5 periodic cells, with no surface, which were chosen from 12 for a low energy and a wide gap. Each was built from chosen groups, with no dangling bond, by Wooten, Winer and Weaire's bond switching on our own rough springs, at a chosen 1.8 g/cm³, so its chemistry is assumed, and a deposited film has more defects. The learned potential PET-MAD-S 1.6 then relaxed each, with or without a brief anneal, and kept whichever of 60 or more local disturbances lowered it, and r²SCAN+rVV10 relaxed it to zero stress. This case tried 5 of them, with their atoms relaxed again in VASP.", "check_against_measurements": "This case has no verdict of its own. r²SCAN+rVV10's medians, with zero-point energy, were compared with measurements by marks that were set beforehand. Plain, melt-quenched amorphous SiO₂ passes, against silica glass. For He, Ne, H₂, O₂, Ar and N₂ the barriers to diffusion are off by 0.11 eV (14%) on average, and the permeabilities, at 200 to 1,000 °C, by a factor of 5. With Kr too, the permeabilities' activation energies are off by 0.16 eV (19%). Ar's barriers are too high, and O₂'s and N₂'s too low. SiO₂ of ordinary density that was built by bond switching is too open: its permeabilities are about 30 times too high, and their activation energies just miss their mark of 25%. A looser set of four barriers to diffusion, whose real films may differ from these cells, is off by 44%, and misses its mark of 35%. He's in amorphous ZrSiO₄ is within 1%, and water's is too low by under 10% in SiO₂ and by about a quarter in porous SiCOH, but H₂'s in hydrogenated carbon is six times too high. Against membranes that probably have pores or defects, with no mark, the activation energies of He and H₂ in SiC:H are six to eight times too high, and in the most methylated SiCOH, He's is about 20% too high and CO₂'s a third of the measured one. So a deposited film may pass a gas far more easily than these cells do.", "known_errors": "These are of the barrier to permeation in r²SCAN+rVV10, with percentages of the values' mean size. A case's cells scatter by 0.42 eV (37%) on average, as a standard deviation, so a median of five is itself rough. In cells of 22 films, nearly all of light elements, eight k-points or single points in a second code (our DFT code) each moved it by under 0.01 eV (under 1%) on average. Relaxing at the final settings moved it by 0.02 eV (1%), mostly through one cell that fell by a fifth. In the learned potential, eight copies of the cell with one molecule lowered it by 0.04 eV (3%) on average, and by up to 0.12 eV, in the 20 that converged. A harder search from another seed gave the same value, to 0.03 eV, in 24 of 28 cells, a lower one in two, a higher one in one, and no path in one. ", "film_alone": {"atoms_in_a_cell": {"Si": 36, "O": 72}, "density_g_per_cm3": 1.95, "median_gap_at_Γ_eV": {"r²SCAN+rVV10": 6.31, "rev-vdW-DF2": 5.48, "PBE0-D3(BJ)": 8.24, "r²SCAN": 6.42}}, "definitions": "A cell's path is the lowest that was found on which the gas can go on without end, in any one direction, through the periodic film. A window is a narrow place between two voids, and a top is a maximum of the energy along a path. The barrier to permeation is the highest top's energy minus the free gas's, and is negative where the whole path lies below that. The barrier to diffusion is that top's energy minus the cell's lowest site's, for a gas that has come to equilibrium among the sites. The gas has to stay whole, with no new covalent bond, though it may bind to a metal's ion, and H₂O, NH₃, HF and H₂ to any cation. Nothing here includes pinholes, cracks, grain boundaries, pores wider than a cell or transport after a reaction, any of which can carry far more in a real film. The potential searched the windows, dropping any hop in which the gas reacts, and it alone shows that a path joins up. DFT converged those of its tops that could be the highest, and their rivals, and then relaxed to both sides of the highest. A ring is a loop of the film's bonds at that top. The gas is followed in straight lines from the top to the minima on both sides, and may cross the smallest ring well before or after the top, which counts only if that ring is still whole. A larger ring is also named if one was found around the gas at the top. A top's lowest vibration is taken for the one along the path, and is left out. The gas's vibrations are harmonic, with the film held. One whose force constant is negative or under 0.05 eV/Å² is listed as soft, and is raised to that wherever it's used. The film's strain energy is that of its atoms as they stand, with the gas taken away, minus the relaxed film's. Two of the film's atoms count as bonded up to 0.33 Å beyond their covalent radii's sum, but not a metal to a metal, Si or Ge, nor two cations that only share an edge. A bond is listed as broken or made only if their distance also changes by more than 0.5 Å.", "cells_with_a_value": 5, "doubts": ["Some of these results are doubtful; see the notes after them."], "median_barrier_to_permeation_eV": {"r²SCAN+rVV10": -0.08, "rev-vdW-DF2": -0.01, "PBE0-D3(BJ)": -0.04, "r²SCAN": 0.14}, "methods_with_dispersion_agree_on_that": {"on_the_sign": true, "spread_eV": 0.07, "as_a_percent_of_r²SCAN+rVV10's": 88}, "median_barrier_to_diffusion_eV": {"r²SCAN+rVV10": 0.19, "rev-vdW-DF2": 0.25, "PBE0-D3(BJ)": 0.23, "r²SCAN": 0.22}, "r²SCAN+rVV10's_medians_with_the_gas's_zero-point_energy_eV": {"permeation": -0.06, "diffusion": 0.2}, "rough_permeability": {"about": "By transition-state theory at each cell's highest top alone: (kT/h) × (q_top/q_gas) × exp(−E/kT) × L²/(3V) ÷ RT. E is the barrier to permeation with no zero-point energy, L the path's repeat and V the cell's volume. q_top is the partition function of the gas's vibrations there, less the lowest, and q_gas the free ideal gas's in a unit volume, both from the bottoms of their wells. Every method takes r²SCAN+rVV10's vibrations. For a dilute gas, the flux through a film is this times the difference in pressure, divided by the thickness. It leaves out other paths and tops, tunnelling, the film's own motion and any change in the film on heating. It's therefore uncertain by a power of ten at best, and by many where the barrier is high, the film is cold or the cells differ.", "median_log10_of_mol_per_m_s_Pa": {"25 °C": {"r²SCAN+rVV10": -13.4, "rev-vdW-DF2": -14.8, "PBE0-D3(BJ)": -14.1, "r²SCAN": -17.1}, "200 °C": {"r²SCAN+rVV10": -13.6, "rev-vdW-DF2": -14.6, "PBE0-D3(BJ)": -14.0, "r²SCAN": -16.0}, "400 °C": {"r²SCAN+rVV10": -13.7, "rev-vdW-DF2": -14.3, "PBE0-D3(BJ)": -13.9, "r²SCAN": -15.3}, "900 °C": {"r²SCAN+rVV10": -13.5, "rev-vdW-DF2": -13.8, "PBE0-D3(BJ)": -13.7, "r²SCAN": -14.5}}, "r²SCAN+rVV10's_in_each_cell": {"25 °C": [-13.3, -12.4, -14.0, -24.0, -13.4], "200 °C": [-13.6, -13.0, -13.9, -20.7, -13.6], "400 °C": [-13.7, -13.2, -13.8, -18.9, -13.6], "900 °C": [-13.7, -13.3, -13.5, -17.0, -13.5]}}, "by_cell": {"cell 1": {"search": "The potential tried 69 windows and relaxed 41 hops among 51 sites, in 15,157 force calls. The path repeats after 12.0 Å. DFT was run at 3 of its 4 tops, and at 1 of rival paths.", "highest_top": {"energy_above_the_free_gas_eV": {"r²SCAN+rVV10": -0.1, "rev-vdW-DF2": -0.01, "PBE0-D3(BJ)": -0.08, "r²SCAN": 0.1}, "r²SCAN+rVV10": {"it_is": "the highest of a few structures that were relaxed across the path, as no saddle converged near the proposed one", "zero-point_energy_above_the_free_gas's_eV": 0.03, "gas's_wavenumbers_per_cm": [70, 110, 140, 160, 2500], "gas's_bonds_Å": [1.112], "nearest_contacts_Å": "N···O 2.84, N···O 2.89, N···O 3.01, N···O 3.02, N···O 3.17, N···O 3.34", "gas's_Bader_charge": -0.01, "from_its_centre_to_the_untouched_film's_nearest_atom_Å": 2.76, "film's_largest_move_Å": "O 0.12", "film's_strain_energy_eV": 0.03, "film's_bonds_changed": "none", "gas's_atoms_from_its_centre_Å": "N 0.33 0.42 -0.15; N -0.33 -0.42 0.15", "film's_atoms_within_4_Å_of_that_centre": "O -2.49 1.14 -0.86; O 1.76 -1.37 -1.92; O 1.77 -0.21 2.42; O 2.18 -2.04 0.56; O -1.79 2.14 1.44; O 0.52 2.04 2.76; Si -3.05 1.70 0.54; Si 2.84 -1.22 1.78; Si 2.71 -2.22 -0.96; O 0.51 0.07 -3.67; Si -3.18 0.29 -2.05; Si -1.08 2.26 2.88; O -2.11 0.39 -3.24; Si 1.47 0.95 3.49; Si 1.90 -0.67 -3.37; O -3.76 0.38 1.14"}}, "barrier_to_diffusion_eV": {"r²SCAN+rVV10": 0.19, "rev-vdW-DF2": 0.26, "PBE0-D3(BJ)": 0.22, "r²SCAN": 0.2}, "the_step_across_that_top_in_r²SCAN+rVV10": {"gas's_move_Å": 4.8, "film's_largest_move_Å": 0.0, "smallest_ring_found_that_the_gas_passes_through": "Si₈O₈", "top_above_the_minima_on_its_two_sides,_at_the_relaxations'_settings_eV": [0.2, 0.2]}}, "cell 2": {"search": "The potential tried 71 windows and relaxed 48 hops among 55 sites, in 19,516 force calls. The path repeats after 12.5 Å. DFT was run at 5 of its 5 tops, and at 0 of rival paths.", "highest_top": {"energy_above_the_free_gas_eV": {"r²SCAN+rVV10": -0.14, "rev-vdW-DF2": -0.09, "PBE0-D3(BJ)": -0.13, "r²SCAN": 0.05}, "r²SCAN+rVV10": {"it_is": "the highest of a few structures that were relaxed across the path, as no saddle converged near the proposed one", "zero-point_energy_above_the_free_gas's_eV": 0.03, "gas's_wavenumbers_per_cm": [80, 90, 120, 140, 2500], "gas's_bonds_Å": [1.112], "nearest_contacts_Å": "N···O 2.94, N···O 2.94, N···O 3.07, N···O 3.08, N···O 3.17, N···O 3.24", "gas's_Bader_charge": 0.0, "from_its_centre_to_the_untouched_film's_nearest_atom_Å": 2.89, "film's_largest_move_Å": "O 0.08", "film's_strain_energy_eV": 0.01, "film's_bonds_changed": "none", "gas's_atoms_from_its_centre_Å": "N 0.03 -0.16 0.53; N -0.03 0.16 -0.53", "film's_atoms_within_4_Å_of_that_centre": "O -1.10 -2.52 -1.10; O -1.17 2.70 0.40; O 2.64 1.45 0.52; O 1.53 -2.67 -0.41; O -2.50 1.12 1.95; O 1.12 3.18 -0.76; Si 0.15 -3.46 -0.67; Si -0.34 3.76 -0.48; Si -2.54 2.57 1.21; Si 3.23 0.86 1.90; O 2.10 1.10 3.03; Si 2.51 2.98 0.02; O -2.62 -1.18 -2.77"}}, "barrier_to_diffusion_eV": {"r²SCAN+rVV10": 0.11, "rev-vdW-DF2": 0.15, "PBE0-D3(BJ)": 0.13, "r²SCAN": 0.13}, "the_step_across_that_top_in_r²SCAN+rVV10": {"gas's_move_Å": 0.8, "film's_largest_move_Å": 0.0, "top_above_the_minima_on_its_two_sides,_at_the_relaxations'_settings_eV": [0.08, 0.08]}}, "cell 3": {"search": "The potential tried 71 windows and relaxed 17 hops among 51 sites, in 12,840 force calls. The path repeats after 12.1 Å. DFT was run at 2 of its 5 tops, and at 0 of rival paths.", "highest_top": {"energy_above_the_free_gas_eV": {"r²SCAN+rVV10": -0.04, "rev-vdW-DF2": 0.02, "PBE0-D3(BJ)": -0.03, "r²SCAN": 0.16}, "r²SCAN+rVV10": {"it_is": "a converged saddle", "zero-point_energy_above_the_free_gas's_eV": 0.03, "gas's_wavenumbers_per_cm": [30, 60, 160, 190, 2500], "gas's_bonds_Å": [1.112], "nearest_contacts_Å": "N···O 2.79, N···O 2.80, N···O 3.24, N···O 3.32, N···O 3.33, N···Si 3.46", "gas's_Bader_charge": 0.0, "from_its_centre_to_the_untouched_film's_nearest_atom_Å": 2.59, "film's_largest_move_Å": "O 0.19", "film's_strain_energy_eV": 0.06, "film's_bonds_changed": "none", "gas's_atoms_from_its_centre_Å": "N -0.39 -0.06 -0.39; N 0.39 0.06 0.39", "film's_atoms_within_4_Å_of_that_centre": "O 0.44 2.55 -0.91; O -0.64 -2.55 0.87; O 2.47 1.22 -1.81; O -1.25 2.88 1.04; O -2.56 0.96 2.12; Si -2.04 -2.32 1.65; Si 0.37 -3.52 0.06; O -3.12 -1.66 0.67; O 1.92 -3.06 0.18; Si 1.97 2.71 -1.36; Si -0.57 3.58 -0.22; O -1.81 -1.37 2.95; O -0.04 -3.67 -1.52"}}, "barrier_to_diffusion_eV": {"r²SCAN+rVV10": 0.2, "rev-vdW-DF2": 0.25, "PBE0-D3(BJ)": 0.23, "r²SCAN": 0.24}, "the_step_across_that_top_in_r²SCAN+rVV10": {"gas's_move_Å": 4.2, "film's_largest_move_Å": 0.0, "smallest_ring_found_that_the_gas_passes_through": "Si₉O₉", "top_above_the_minima_on_its_two_sides,_at_the_relaxations'_settings_eV": [0.2, 0.22]}}, "cell 4": {"search": "The potential tried 70 windows and relaxed 28 hops among 47 sites, in 24,876 force calls. The path repeats after 12.5 Å. DFT was run at 2 of its 5 tops, and at 1 of rival paths.", "highest_top": {"energy_above_the_free_gas_eV": {"r²SCAN+rVV10": 0.48, "rev-vdW-DF2": 0.59, "PBE0-D3(BJ)": 0.55, "r²SCAN": 0.73}, "r²SCAN+rVV10": {"it_is": "a converged saddle", "zero-point_energy_above_the_free_gas's_eV": 0.05, "gas's_wavenumbers_per_cm": [120, 150, 230, 260, 2490], "gas's_bonds_Å": [1.112], "nearest_contacts_Å": "N···O 2.64, N···O 2.68, N···O 2.74, N···O 2.82, N···O 2.85, N···Si 3.04", "gas's_Bader_charge": -0.02, "from_its_centre_to_the_untouched_film's_nearest_atom_Å": 2.37, "film's_largest_move_Å": "O 0.40", "film's_strain_energy_eV": 0.25, "film's_bonds_changed": "none", "gas's_atoms_from_its_centre_Å": "N -0.46 0.19 -0.25; N 0.46 -0.19 0.25", "film's_atoms_within_4_Å_of_that_centre": "O 0.24 -2.16 -1.55; O 0.23 2.67 0.34; O -1.51 -2.15 0.70; O 0.60 1.40 2.57; Si 1.49 2.51 -0.66; Si -0.95 -2.85 -0.66; O 2.62 1.66 0.15; O 1.26 1.88 -2.13; O -1.11 -0.73 2.84; Si 0.53 2.90 1.93; Si -1.92 -2.01 2.28; Si -0.39 0.54 3.53; Si 0.77 -2.31 -3.07; O 1.11 -0.86 -3.69"}}, "barrier_to_diffusion_eV": {"r²SCAN+rVV10": 0.73, "rev-vdW-DF2": 0.79, "PBE0-D3(BJ)": 0.79, "r²SCAN": 0.79}, "the_step_across_that_top_in_r²SCAN+rVV10": {"gas's_move_Å": 4.5, "film's_largest_move_Å": 0.3, "smallest_ring_found_that_the_gas_passes_through": "Si₈O₈", "top_above_the_minima_on_its_two_sides,_at_the_relaxations'_settings_eV": [0.31, 0.73]}}, "cell 5": {"search": "The potential tried 71 windows and relaxed 28 hops among 46 sites, in 13,548 force calls. The path repeats after 12.3 Å. DFT was run at 6 of its 6 tops, and at 1 of rival paths.", "highest_top": {"energy_above_the_free_gas_eV": {"r²SCAN+rVV10": -0.08, "rev-vdW-DF2": -0.05, "PBE0-D3(BJ)": -0.04, "r²SCAN": 0.14}, "r²SCAN+rVV10": {"it_is": "a structure that was relaxed across the path, where the energy was still rising", "zero-point_energy_above_the_free_gas's_eV": 0.03, "gas's_wavenumbers_per_cm": [60, 70, 140, 180, 2460], "gas's_bonds_Å": [1.115], "nearest_contacts_Å": "N···O 2.74, N···O 2.95, N···O 2.97, N···O 3.18, N···O 3.18, N···O 3.20", "gas's_Bader_charge": -0.01, "from_its_centre_to_the_untouched_film's_nearest_atom_Å": 2.66, "film's_largest_move_Å": "O 0.17", "film's_strain_energy_eV": 0.06, "film's_bonds_changed": "none", "gas's_atoms_from_its_centre_Å": "N -0.18 0.36 0.39; N 0.18 -0.36 -0.39", "film's_atoms_within_4_Å_of_that_centre": "O 0.61 2.53 -1.08; O -2.20 -1.68 1.07; O -0.51 -1.10 2.96; Si -1.51 -3.06 0.54; O -0.07 -3.23 1.24; Si -2.06 -1.10 2.59; O 1.47 0.55 3.12; O -1.24 -3.12 -1.05; Si -0.66 3.49 -0.72; O 1.07 -0.40 -3.44; O 3.04 1.35 -1.53; Si 1.02 -0.95 3.39; O 1.90 -1.97 2.47; Si 1.99 2.52 -1.95; O -2.58 0.42 2.74; O -0.75 3.69 0.87; O -2.13 2.96 -1.27; O 3.37 1.33 1.36"}}, "barrier_to_diffusion_eV": {"r²SCAN+rVV10": 0.19, "rev-vdW-DF2": 0.2, "PBE0-D3(BJ)": 0.24, "r²SCAN": 0.22}}}, "notes_on_the_results": {"doubts": ["In cell 1, r²SCAN+rVV10 confirmed no saddle at 1 of the path's tops, and slid well aside and below the proposal there, so the value may be too low.", "In cell 3, r²SCAN+rVV10 confirmed no saddle at 1 of the path's tops, and slid well aside and below the proposal there, so the value may be too low.", "The relaxations from the two sides of cell 5's highest top ended in about the same place, so DFT hasn't shown what it joins.", "At cell 5's highest top, no saddle was accepted, and the energy was still rising along the proposed direction, so that value could be too low or too high.", "In cell 5, r²SCAN+rVV10 confirmed no saddle at 2 of the path's tops, and slid well aside and below the proposal there, so the value may be too low."]}, "run_times": ["r²SCAN+rVV10 relaxation and vibrations of the free gas, in VASP (2 atoms): 443 s on 16 vCPUs (Intel Xeon).", "single points in r²SCAN+rVV10, then rev-vdW-DF2, then r²SCAN, then PBE0-D3(BJ), in VASP, 16 runs (2 to 110 atoms): 156 to 2,190 s each on 16 vCPUs (AMD EPYC, Intel Xeon).", "r²SCAN+rVV10 relaxation of the film alone, in VASP, 6 runs (108 atoms): 182 to 556 s each on 16 vCPUs (AMD EPYC, Intel Xeon).", "the search for sites and paths with the learned potential PET-MAD-S 1.6, 5 runs (110 atoms): 1,158 to 3,076 s each on 16 vCPUs (AMD EPYC, Intel Xeon).", "r²SCAN+rVV10 relaxation of the gas at a site, in VASP, 20 runs (110 atoms): 339 to 1,147 s each on 16 vCPUs (AMD EPYC, Intel Xeon).", "r²SCAN+rVV10 search for the saddle at a top, in VASP, 21 runs (110 atoms): 601 to 2,831 s each on 16 vCPUs (AMD EPYC, Intel Xeon).", "r²SCAN+rVV10 relaxations from both sides of the highest top, in VASP, 5 runs (110 atoms): 1,092 to 2,240 s each on 16 vCPUs (AMD EPYC, Intel Xeon).", "single points in r²SCAN+rVV10, in VASP, 10 runs (108 atoms): 241 to 509 s each on 16 vCPUs (AMD EPYC, Intel Xeon).", "r²SCAN+rVV10 vibrations of the gas in the held film, in VASP, 10 runs (110 atoms): 680 to 1,741 s each on 16 vCPUs (AMD EPYC, Intel Xeon)."]}